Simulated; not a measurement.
{"formula": "PdZr6N4", "space_group": "Cmcm", "property": "orbital make-up of the electronic states", "method": {"name": "r²SCAN, with Löwdin's projections of the states", "program": "our DFT code", "known_error": "In our tests on 61 crystals, our DFT code and VASP agreed within 0.05 eV on a centre and 1 point on a share nine times in ten, but another choice of orbitals often changes a share by 10 to 60% of itself, and typically moves a centre by 0.1 eV, or by 0.3 for an early metal's d and 0.7 for a metal's p."}, "notes": ["Our DFT code projects the states on free atoms' orbitals, made orthogonal by Löwdin's method, and our own script averages over energy, so counts and shares are approximate.", "A shell's centre is the mean energy of the middle 80% of its filled states, over all its element's atoms, and its marks are the means around their 10% and 90% points. Its count includes its share of the bonds, so a formally empty shell has one too.", "What a shell has below the lowest energy that is counted, as in the 2s bands of N, O and F, is left out, so its count can be short.", "Energies are from the Fermi level, and states are counted down to −12 eV. A shell may have gaps between its marks, so its centre is a mean and needn't be a level. Weight in a distant band can pull a mark far out, and the centre too.", "Densities of states are of both spins, and are converged to about 5%, except beside narrow peaks and in dips. Those at the Fermi level are averaged over about 0.1 eV, so beside a steep edge they take in its tail.", "The rest of the states lies in shells that aren't named, such as most elements' outer s, or in no orbital, as between the atoms. Most metals' empty p shells aren't projected on, so their neighbours' counts and shares take in part of that weight."], "values": {"filled_shells": {"Pd 4d": {"electrons_per_atom": 9.1, "centre_eV": -4.05, "lower_mark_eV": -4.8, "upper_mark_eV": -3.0}, "Zr 4d": {"electrons_per_atom": 2.7, "centre_eV": -3.14, "lower_mark_eV": -6.0, "upper_mark_eV": -0.5}, "N 2p": {"electrons_per_atom": 4.1, "centre_eV": -5.16, "lower_mark_eV": -6.4, "upper_mark_eV": -3.7}}, "states_at_the_fermi_level_per_eV_per_atom": 0.37, "mean_states_per_eV_per_atom_in_ranges_from_the_fermi_level": {"−1.5 to 0 eV": 0.45, "−0.3 to 0 eV": 0.39, "0 to 0.3 eV": 0.39, "0 to 1.5 eV": 0.47}, "shares_at_the_fermi_level_percent": {"Zr 4d": 75, "N 2p": 9, "Pd 4d": 6, "the rest": 11}, "states_at_the_fermi_level_per_eV_per_atom_of_its_element": {"Pd 4d": 0.23, "Zr 4d": 0.51, "N 2p": 0.091}}, "structure": {"cell": {"a": 3.3, "b": 11.083, "c": 17.285}, "sites": [["Pd", "4c", 0, 0.1584, 0.25], ["Zr", "4a", 0, 0, 0], ["Zr", "4c", 0, 0.8495, 0.25], ["Zr", "8f", 0, 0.2766, 0.0786], ["Zr", "8f", 0, 0.4628, 0.6498], ["N", "8f", 0, 0.0947, 0.6204], ["N", "8f", 0, 0.3628, 0.5389]], "relaxed_in": "r²SCAN", "starting_structure": "a calculated one from the Alexandria database"}, "ground_state": {"method": "r²SCAN", "program": "our DFT code", "energy_above_hull_meV_per_atom": 21, "magnetic_order": "none"}, "notes_on_the_results": {"notes": ["Within 1.5 eV of the Fermi level the density of states, per eV and atom and averaged over about 0.1 eV, is highest (0.65) at the upper end of that range. Within 1.5 eV of the Fermi level it is lowest (0.32) at +0.90 eV."]}, "run_times": {"this_property": ["Our DFT code, r²SCAN single point with density of states (22 atoms, 363 k-points, 1,764-point k-mesh for the density of states): 63 s on 16 vCPUs (AMD EPYC)."]}}